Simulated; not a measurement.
{"formula": "In2Ge2O7", "space_group": "Fd-3m", "property": "Raman spectrum", "method": {"name": "harmonic modes at Γ, from force constants, Born charges and Raman tensors by perturbation theory in r²SCAN, with Placzek's formula for a powder's areas at 532 nm and 300 K, off resonance", "program": "The DFT code, with our own scripts for the modes, their symmetries and their areas", "known_error": "In our tests on 40 insulators, half of 110 measured Raman lines were met within 1.4%, and nine in ten within 7%; the line of largest area was the one that is measured strongest in 8 of 10 crystals (whose spectra we took from memory), and no efficiency was set against a measured one."}, "notes": ["Strongest means of largest area. Widths aren't calculated, and a narrow line may stand taller.", "Only a few kinds of bond are examined in naming a mode's motion, so it may also stretch others.", "The remaining notes are on the crystal's structure and ground state.", "The gap of an oxide of Zn, Cd, In or tetravalent Sn in r²SCAN is often half the real one."], "caution": "Some of these results are doubtful; see the notes after them.", "values": {"lines_allowed_by_symmetry": 6, "strongest_line_cm-1": 303, "strongest_line_percent_of_area": 65, "strongest_line_efficiency_1e-9_per_cm_per_sr": 58, "total_efficiency_1e-9_per_cm_per_sr": 90, "lines": [{"frequency_cm-1": 303, "symmetry": "T2g", "area_percent_of_strongest": 100, "kinetic_energy_and_motion": "O 100%"}, {"frequency_cm-1": 348, "symmetry": "Eg", "area_percent_of_strongest": "<1", "kinetic_energy_and_motion": "O 100%"}, {"frequency_cm-1": 451, "symmetry": "T2g", "area_percent_of_strongest": 24, "kinetic_energy_and_motion": "O 100%"}, {"frequency_cm-1": 561, "symmetry": "A1g", "area_percent_of_strongest": "<1", "kinetic_energy_and_motion": "O 100%"}, {"frequency_cm-1": 569, "symmetry": "T2g", "area_percent_of_strongest": 10, "kinetic_energy_and_motion": "O 100%"}, {"frequency_cm-1": 818, "symmetry": "T2g", "area_percent_of_strongest": 18, "kinetic_energy_and_motion": "O 100%; stretches Ge–O"}], "optical_modes_by_where_symmetry_allows_them": {"Raman": "A1g + Eg + 4T2g", "infrared": "7T1u", "neither Raman nor infrared": "3A2u + 3Eu + 2T1g + 4T2u"}, "mean_electronic_permittivity": 4.29}, "structure": {"origin_choice": 2, "cell": {"a": 9.738}, "sites": [["In", "16c", 0, 0, 0], ["Ge", "16d", 0.5, 0.5, 0.5], ["O", "8a", 0.125, 0.125, 0.125], ["O", "48f", 0.4214, 0.125, 0.125]], "relaxed_in": "r²SCAN", "starting_structure": "a calculated one from the Materials Project"}, "ground_state": {"method": "r²SCAN", "program": "dft", "energy_above_hull_meV_per_atom": 0, "magnetic_order": "none"}, "notes_on_the_results": {"notes": ["For the three strongest lines, the sites with at least 15% of the kinetic energy are: O2 (99%) in the T2g line at 303 cm⁻¹; O1 (53%) and O2 (47%) in the T2g line at 451 cm⁻¹; O2 (100%) in the T2g line at 818 cm⁻¹. An element's sites are numbered in the structure's order.", "With a least direct gap of only 2.13 eV in r²SCAN, the Raman strengths are rough, and in our test a gap of 1.2 eV gave ZnO the wrong strongest line. They grow fast as a gap narrows, so any error in the gap shows in them, and a laser of 2.33 eV that is near the real gap, or above it, gives other strengths, by resonance.", "A separate calculation of its harmonic spectrum, by frozen waves, found no imaginary mode at its own wavevectors."]}, "run_times": {"this_property": ["r²SCAN DFPT Γ-point phonons, permittivity and Born charges with their ground state (22 atoms, 4×4×4 k-mesh, further k-points of its own for the field's response): 2.2 min on 4 vCPUs (Intel Xeon).", "r²SCAN DFPT Raman tensors and χ⁽²⁾ with their ground state (22 atoms, 4×4×4 k-mesh, 5×5×5 k-mesh for the density and further k-points of its own for the field's response): 2.2 min on 16 vCPUs (AMD EPYC).", "Together these used 44 vCPU-minutes."]}}